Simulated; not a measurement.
{"formula": "Co2ZrAl", "space_group": "Fm-3m", "property": "surface energy and work function", "of": {"face": "(1 0 0)", "termination": "half a plane of Co, with ZrAl at 1.49 Å beneath it as cut"}, "method": {"name": "r²SCAN on a slab", "program": "dft", "known_error": "In our r²SCAN tests on four faces of Fe and Ni, work functions were 0.25 to 1.0 eV too low, and Fe's mean surface energy matched measurement; other magnets' are untested."}, "notes": ["The slab was started in the crystal's magnetic order, and no other was tried at the face.", "The surface stress is rough: in our test on one face of a metal, it went from 0.8 to 1.9 N/m with the mesh and the thickness.", "The moments are sizes, for each element's outermost atoms, however deep those lie. Each is within a sphere whose radius is about 0.4 of its atom's shortest bond, so a change in that bond at the face changes the value by that alone.", "The cut leaves half of one plane on each side, and a face that ends in a whole plane can have very different values.", "The slab is bare and stoichiometric. A learned potential (PET-OMat) chose its cut and starting positions, from which r²SCAN relaxed it. A reconstruction may have been missed, and no other thickness was tried.", "The remaining notes are on the crystal's structure and ground state.", "r²SCAN can give a metal moments that are too large, or that the real one lacks, and can choose the wrong order."], "caution": "The crystal's structure or ground state is in some doubt; see the notes after the results.", "values": {"surface_energy_J_per_m2": 2.56, "work_function_eV": 4.12, "tensile_surface_stress_averaged_over_directions_N_per_m": 2.7, "outer_atoms_move_out_from_slab_middle_A": {"Co": -0.25}, "moment_within_spheres_of_topmost_atoms_μB": {"Co": 1.38}, "their_moment_within_spheres_in_the_crystal_μB": {"Co": 1.26}}, "structure": {"cell": {"a": 6.08}, "sites": [["Co", "8c", 0.25, 0.25, 0.25], ["Zr", "4a", 0, 0, 0], ["Al", "4b", 0.5, 0.5, 0.5]], "relaxed_in": "r²SCAN", "starting_structure": "a calculated one from the Materials Project", "slab": {"atoms": 32, "thickness_A": 11.9, "surface_cell": {"a": 6.14, "b": 6.14, "gamma": 90.0}}}, "ground_state": {"method": "r²SCAN", "program": "dft", "energy_above_hull_meV_per_atom": 0, "magnetic_order": "antiferromagnetic"}, "notes_on_the_results": {"notes": ["The cut breaks 21.2 Co–Al (2.63 Å), 21.2 Co–Co (2.98 to 3.07 Å), 21.2 Co–Zr (2.63 Å) and 10.6 Zr–Al (2.98 Å) bonds per nm², for the two new faces together.", "Another cut of this face gives 2.54 J/m², as the mean of its two sides.", "The remaining notes are on the crystal's structure and ground state.", "In its magnetic order, a distortion strains the crystal by up to 2.1%, which is averaged out in the structure that is given."]}, "run_times": {"this_property": ["The learned potential PET-OMat, first guess at the structure, which DFT may not use (8 atoms): 8 s on 4 vCPUs (Intel Xeon).", "The learned potential PET-OMat, screening and relaxations of candidate slabs, 3 runs (at most 96 atoms): from 28 s (1 face) to 1.9 min (8 faces) on 16 vCPUs (AMD EPYC), summing to 3.0 min.", "r²SCAN relaxation in a fixed cell, 6 runs (spin-polarised, cell with vacuum): from 23 s (16 atoms, 81 k-points, 5 steps) to 2.9 min (48 atoms, 27 k-points, 6 steps) on 16 vCPUs (AMD EPYC), summing to 9.0 min.", "r²SCAN single point, 11 runs (spin-polarised): from 13 s (16 atoms, 891 k-points) to 3.2 min (24 atoms, 104 k-points, cell with vacuum) on 16 vCPUs (AMD EPYC), summing to 13 min.", "Together these used 6.8 vCPU-hours.", "These runs were for 6 cuts of its faces together."]}}